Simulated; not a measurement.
{"formula": "PdO2", "space_group": "R-3m", "property": "lattice thermal conductivity", "of": {"temperature_K": 600}, "method": {"name": "the phonons' Boltzmann equation with three-phonon, four-phonon and isotope scattering, and wave-like tunnelling between branches, on forces from r²SCAN+rVV10", "program": "The DFT code, phono3py 4.13 and FourPhonon 1.3, with our own scripts for the force constants", "known_error": "In our test of r²SCAN+rVV10 near 300 K on 14 crystals of layers or chains, and none of molecules, it was typically a factor of 1.4 from the measured value, and mostly too high."}, "notes": ["The conductivity is a mean over directions, for the perfect lattice as it is at 0 K, whether or not that survives to this temperature.", "The force constants were fitted to the forces in 96 randomly displaced supercells, with Born charges found by perturbation theory with r²SCAN.", "Across weak bonds the value is the least sure: in three layered crystals, other random supercells moved it by 11 to 24%, and the ratio of the best direction to the worst by up to 37%.", "The strongest bonds set the cubic forces' share, which says little of a loosely held atom.", "The carriers' medians are weighted by the heat that each mode carries, and that of the free path needn't be the product of the other two. These medians follow whichever modes still carry the heat, so more scattering can raise them.", "The carriers' speed along a direction is only its part that way, and the figures that name no direction are of the mean.", "Branches are counted from the lowest at each wavevector.", "The phonons' mesh has 5,415 wavevectors, and a listed mode's share of the heat is that of all its equivalent wavevectors together. The modes nearest Γ also stand for the longer waves that the mesh misses, so their shares, and those of the lowest frequencies, depend on the mesh.", "The grains' walls are taken to scatter every phonon. The values by axis within one grain include tunnelling.", "Wavevectors q are in the reciprocal axes of the conventional cell.", "The remaining notes are on the crystal's structure and ground state.", "In our tests on compounds of Rh, Ir, Pd, Pt or Au with oxygen or a halogen, the gap in r²SCAN+rVV10 was typically 30 to 50% narrower than HSE06's, which may itself be too wide."], "caution": "The crystal's structure or ground state is in some doubt; see the notes after the results.", "structure": {"cell": {"a": 3.048, "c": 12.755}, "sites": [["Pd", "3a", 0, 0, 0], ["O", "6c", 0, 0, 0.2573]], "relaxed_in": "r²SCAN+rVV10", "starting_structure": "a calculated one from the Open Quantum Materials Database"}, "values": {"conductivity_W_per_m_K": 90, "conductivity_by_axis_W_per_m_K": {"a": 130, "b": 130, "c": 3.2}, "isotopically_pure_conductivity_W_per_m_K": 98, "conductivity_in_100_nm_grains_W_per_m_K": 47, "conductivity_by_axis_within_one_100_nm_grain_W_per_m_K": {"a": 70, "b": 70, "c": 1.8}, "frequency_below_which_heat_is_carried_in_100_nm_grains_cm-1": {"50%": 160, "90%": 291}, "percent_of_heat_by_the_lowest_three_branches_in_100_nm_grains": 94, "lattice_thermal_diffusivity_mm2_per_s": 27, "isochoric_heat_capacity_MJ_per_m3_K": 3.3, "heat_carriers": {"median_free_path_nm": 95, "median_speed_km_per_s": 4.7, "median_lifetime_ps": 15, "percent_of_heat_capacity_that_carries_half_the_heat": 4.8}, "heat_carriers_along_the_best_direction": {"median_speed_km_per_s": 4.1, "median_lifetime_ps": 15, "percent_of_heat_capacity_that_carries_half_the_heat": 3.2}, "heat_carriers_along_the_worst_direction": {"median_speed_km_per_s": 1.2, "median_lifetime_ps": 21, "percent_of_heat_capacity_that_carries_half_the_heat": 0.42}, "frequency_below_which_heat_is_carried_cm-1": {"50%": 139, "90%": 251}, "percent_of_heat_by_frequency_cm-1": {"0 to 50": 11, "50 to 100": 18, "100 to 150": 26, "150 to 200": 24, "200 to 250": 10, "250 to 300": 5, "300 to 350": 2, "over 350": 3}, "percent_of_heat_by_branch": {"1": 18, "2": 38, "3": 40, "4": 1, "5": 1, "6": 1, "7 to 9": 1}, "modes_that_carry_the_most_heat": [{"branch": 3, "at": "q = (1/19, 0, 0)", "equivalent_wavevectors": 6, "frequency_cm-1": 46, "speed_km_per_s": 6.9, "lifetime_ps": 130, "percent_of_heat": 2.3}, {"branch": 3, "at": "q = (0, 1/19, 1/5)", "equivalent_wavevectors": 6, "frequency_cm-1": 48, "speed_km_per_s": 6.7, "lifetime_ps": 110, "percent_of_heat": 1.5}, {"branch": 3, "at": "q = (1/19, 0, 1/5)", "equivalent_wavevectors": 6, "frequency_cm-1": 47, "speed_km_per_s": 6.7, "lifetime_ps": 93, "percent_of_heat": 1.3}, {"branch": 2, "at": "q = (1/19, 0, 0)", "equivalent_wavevectors": 6, "frequency_cm-1": 27, "speed_km_per_s": 4.2, "lifetime_ps": 160, "percent_of_heat": 1.1}, {"branch": 3, "at": "q = (1/19, 1/19, 1/5)", "equivalent_wavevectors": 12, "frequency_cm-1": 80, "speed_km_per_s": 6.9, "lifetime_ps": 45, "percent_of_heat": 1.0}, {"branch": 3, "at": "q = (1/19, 1/19, 2/5)", "equivalent_wavevectors": 12, "frequency_cm-1": 82, "speed_km_per_s": 6.7, "lifetime_ps": 37, "percent_of_heat": 0.7}, {"branch": 3, "at": "q = (1/19, 1/19, 0)", "equivalent_wavevectors": 6, "frequency_cm-1": 80, "speed_km_per_s": 6.9, "lifetime_ps": 49, "percent_of_heat": 0.6}, {"branch": 2, "at": "q = (1/19, 0, 1/5)", "equivalent_wavevectors": 6, "frequency_cm-1": 30, "speed_km_per_s": 4.0, "lifetime_ps": 120, "percent_of_heat": 0.6}], "heat_capacity_weighted_anharmonic_linewidth_percent_of_frequency": 0.53, "cubic_forces_at_classical_thermal_displacements_percent_of_harmonic": 16, "four_phonon_percent_of_heat_carrying_phonons_scattering": 9, "tunnelling_percent_of_conductivity": 0}, "ground_state": {"method": "r²SCAN+rVV10", "program": "dft", "energy_above_hull_meV_per_atom": 34, "magnetic_order": "none"}, "notes_on_the_results": {"notes": ["The conductivity would be 22% higher without four-phonon scattering, and 23% lower in the relaxation-time approximation. The rise without four-phonon scattering is more than those collisions' share suggests, partly since it rests on modes with little other scattering, which are sampled coarsely.", "Our own correction for the longest sound waves, which phono3py's mesh samples poorly, gives 4% of the conductivity.", "By the fitted force constants, the lowest optical mode at Γ is 509 cm⁻¹, moving the atoms mostly perpendicular to c, with 100% of its kinetic energy on O; and the lowest mode of the waves that double the cell, at q = (0, 0, 3/2), is 40 cm⁻¹, moving the atoms mostly perpendicular to c, with 78% of its kinetic energy on Pd and 22% on O. A mode can be low because its atoms are heavy, so these shares needn't show which atom is held most loosely.", "A separate calculation of its harmonic spectrum, by frozen waves, found no imaginary mode at its own wavevectors.", "The remaining notes are on the crystal's structure and ground state.", "The crystal's relaxation began in space group C2/m with 3 atoms in the primitive cell, and ended within 0.03 Å of the higher symmetry of space group R-3m.", "The crystal lies 34 meV per atom above another structure of this formula, one built by analogy with a form of PtO₂, in space group Pnnm."]}, "run_times": {"this_property": ["Drawing of randomly displaced supercells: 1 s on 4 vCPUs (AMD EPYC).", "r²SCAN+rVV10 single point, 30 runs: from 5 s (27 atoms, 24 k-points) to 22 s (30 atoms, 48 k-points) on 16 vCPUs (Intel Xeon), summing to 5.7 min.", "r²SCAN+rVV10 single point, 70 runs: from 12 s (18 atoms, 24 k-points) to 31 s (30 atoms, 18 k-points) on 4 vCPUs (Intel Xeon), summing to 26 min.", "r²SCAN DFPT permittivity and Born charges with their ground state (3 atoms, 405 k-points, further k-points of its own for the field's response): 32 s on 4 vCPUs (Intel Xeon).", "phono3py and FourPhonon, phonon Boltzmann transport with three-phonon scattering and randomly sampled four-phonon processes, after a fit of force constants to given forces (3 atoms, 5,415 three-phonon q-points): 3.7 min on 16 vCPUs (AMD EPYC).", "Together these used 4.3 vCPU-hours."]}}